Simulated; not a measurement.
{"formula": "Sc4GeP2", "space_group": "Cmcm", "property": "orbital make-up of the electronic states", "method": {"name": "r²SCAN, with Löwdin's projections of the states", "program": "our DFT code", "known_error": "In our tests on 61 crystals, our DFT code and VASP agreed within 0.05 eV on a centre and 1 point on a share nine times in ten, but another choice of orbitals often changes a share by 10 to 60% of itself, and typically moves a centre by 0.1 eV, or by 0.3 for an early metal's d and 0.7 for a metal's p."}, "notes": ["Our DFT code projects the states on free atoms' orbitals, made orthogonal by Löwdin's method, and our own script averages over energy, so counts and shares are approximate.", "A shell's centre is the mean energy of the middle 80% of its filled states, over all its element's atoms, and its marks are the means around their 10% and 90% points. Its count includes its share of the bonds, so a formally empty shell has one too.", "Energies are from the Fermi level, and states are counted down to −17 eV. A shell may have gaps between its marks, so its centre is a mean and needn't be a level. Weight in a distant band can pull a mark far out, and the centre too.", "Densities of states are of both spins, and are converged to about 5%, except beside narrow peaks and in dips. Those at the Fermi level are averaged over about 0.1 eV, so beside a steep edge they take in its tail.", "The rest of the states lies in shells that aren't named, such as most elements' outer s, or in no orbital, as between the atoms. Most metals' empty p shells aren't projected on, so their neighbours' counts and shares take in part of that weight.", "The d shell of Sc is wide enough to take in part of the neighbours' states, so its weight in the filled states and at the Fermi level can be too high."], "caution": "The crystal's structure or ground state is in some doubt; see the notes after the results.", "structure": {"cell": {"a": 3.789, "b": 12.19, "c": 12.37}, "sites": [["Sc", "4a", 0, 0, 0], ["Sc", "4c", 0, 0.4549, 0.25], ["Sc", "8f", 0, 0.2701, 0.6218], ["Ge", "4c", 0, 0.1125, 0.25], ["P", "8f", 0, 0.3655, 0.0625]], "relaxed_in": "r²SCAN", "starting_structure": "a calculated one from the Alexandria database"}, "values": {"filled_shells": {"Sc 3d": {"electrons_per_atom": 1.8, "centre_eV": -2.23, "lower_mark_eV": null, "upper_mark_eV": -0.3}, "Ge 4s": {"electrons_per_atom": 1.5, "centre_eV": -8.37, "lower_mark_eV": -8.8, "upper_mark_eV": -6.9}, "Ge 4p": {"electrons_per_atom": 3.5, "centre_eV": -2.03, "lower_mark_eV": -3.8, "upper_mark_eV": -1.1}, "P 3p": {"electrons_per_atom": 4.1, "centre_eV": -3.34, "lower_mark_eV": -4.6, "upper_mark_eV": -2.0}}, "states_at_the_fermi_level_per_eV_per_atom": 0.41, "mean_states_per_eV_per_atom_in_ranges_from_the_fermi_level": {"−1.5 to 0 eV": 0.39, "−0.3 to 0 eV": 0.38, "0 to 0.3 eV": 0.51, "0 to 1.5 eV": 0.64}, "shares_at_the_fermi_level_percent": {"Sc 3d": 84, "Ge 4p": 5, "P 3p": 3, "the rest": 8}, "states_at_the_fermi_level_per_eV_per_atom_of_its_element": {"Sc 3d": 0.61, "Ge 4s": 0.003, "Ge 4p": 0.14, "P 3p": 0.047}}, "ground_state": {"method": "r²SCAN", "program": "our DFT code", "energy_above_hull_meV_per_atom": 61, "magnetic_order": "antiferromagnetic"}, "notes_on_the_results": {"notes": ["Part of Sc 3d lies far down, among the s bands, which pull its lower mark down to −6.5 eV, so that isn't given as a value.", "Within 1.5 eV of the Fermi level the density of states, per eV and atom and averaged over about 0.1 eV, is highest (1.13) at the lower end of that range. Within 1.5 eV of the Fermi level it is lowest (0.093) at −1.10 eV.", "The remaining notes are on the crystal's structure and ground state.", "Only some starts reach its moments, and DFT often gives such a metal moments that the real one lacks, so this one's may not be real."]}, "run_times": {"this_property": ["Our DFT code, r²SCAN single point with density of states (28 atoms, 81 k-points, 612-point k-mesh for the density of states, spin-polarised): 3.2 min on 16 vCPUs (AMD EPYC)."]}}